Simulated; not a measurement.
{"series": "Adatoms on bare GaAs(110)", "what_changes": "the adatom", "about": "These values are gathered from the members' own records, and the series may have further members that aren't given here. A pair of members is compared in the methods that have both. The methods disagree on it if two put it in opposite orders, each by more than any stated margin, and it's otherwise too close to tell if one is within that margin. Signs are counted likewise. A percentage is null where the mean size is within the margin. Agreement between methods doesn't show that they're right.", "quantities": [{"quantity": "barrier for hopping, in the easiest direction, in eV", "methods_and_checks": ["Plane-wave PAW in the DFT code. Sites and paths were searched on a learned potential that was corrected to each member's first method, and were converged in every semilocal one, while any hybrid's values are single points. A barrier for hopping is the highest saddle on the lowest route that was found from the adatom's lowest site to a copy of it, less that site's energy. On flat faces, mostly of metals, r²SCAN+rVV10's barriers have a median error of 26% against 87 measurements, which misses our mark of 20%. Only 9 of them weren't on metals."], "members": [{"member": "H", "note": "Its own record lists a doubt.", "r²SCAN+rVV10": 0.993, "rev-vdW-DF2": 0.854, "PBEsol": 0.824, "HSE06": 0.998}, {"member": "O", "note": "Its own record lists a doubt.", "r²SCAN+rVV10": 1.876, "rev-vdW-DF2": 1.664, "PBEsol": 1.722, "HSE06": 2.288}, {"member": "F", "note": "Its own record lists a doubt.", "r²SCAN+rVV10": 0.887, "rev-vdW-DF2": 0.663, "PBEsol": 0.681, "HSE06": 1.055}, {"member": "Na", "note": "Its own record lists a doubt.", "r²SCAN+rVV10": 0.247, "rev-vdW-DF2": 0.224, "PBEsol": 0.056, "HSE06": 0.27}, {"member": "Mg", "note": "Its own record lists a doubt.", "rev-vdW-DF2": 0.683, "PBEsol": 0.67}, {"member": "Al", "r²SCAN+rVV10": 0.216, "rev-vdW-DF2": 0.199, "PBEsol": 0.37, "HSE06": 0.217}, {"member": "Si", "note": "Its own record lists a doubt, and the adatom is only metastable on the surface.", "r²SCAN+rVV10": 0.54, "rev-vdW-DF2": 0.478, "PBEsol": 0.568, "HSE06": 0.512}, {"member": "P", "note": "Its own record lists a doubt, and the adatom is only metastable on the surface. A rearranged structure has an adsorption energy of -2.42 eV in r²SCAN+rVV10.", "r²SCAN+rVV10": 0.743, "rev-vdW-DF2": 0.489, "PBEsol": 0.474, "HSE06": 0.769}, {"member": "S", "r²SCAN+rVV10": 1.003, "rev-vdW-DF2": 1.005, "PBEsol": 0.932, "HSE06": 0.988}, {"member": "Cl", "note": "Its own record lists a doubt.", "r²SCAN+rVV10": 0.635, "rev-vdW-DF2": 0.561, "PBEsol": 0.571, "HSE06": 0.554}, {"member": "V", "note": "Its own record lists a doubt.", "r²SCAN+rVV10": 0.851, "rev-vdW-DF2": 0.918, "PBEsol": 1.031, "HSE06": 0.727}, {"member": "Cr", "note": "Its own record lists a doubt.", "r²SCAN+rVV10": 0.499, "rev-vdW-DF2": 0.573, "PBEsol": 0.64, "HSE06": 0.369}, {"member": "Mn", "r²SCAN+rVV10": 0.366, "rev-vdW-DF2": 0.343, "PBEsol": 0.358, "HSE06": 0.417}, {"member": "Fe", "note": "Its own record lists a doubt, and the adatom is only metastable on the surface.", "r²SCAN+rVV10": 0.494, "rev-vdW-DF2": 0.555, "PBEsol": 0.615, "HSE06": 0.36}, {"member": "Cu", "note": "Its own record lists a doubt, and the adatom is only metastable on the surface.", "r²SCAN+rVV10": 0.125, "rev-vdW-DF2": 0.085, "PBEsol": 0.078, "HSE06": 0.109}, {"member": "Zn", "note": "Its own record lists a doubt.", "r²SCAN+rVV10": 0.626, "rev-vdW-DF2": 0.474, "PBEsol": 0.541, "HSE06": 0.597}, {"member": "Ga", "note": "Its own record lists a doubt.", "r²SCAN+rVV10": 0.144, "rev-vdW-DF2": 0.131, "PBEsol": 0.234, "HSE06": 0.146}, {"member": "Ge", "r²SCAN+rVV10": 0.487, "rev-vdW-DF2": 0.421, "PBEsol": 0.569, "HSE06": 0.442}, {"member": "As", "r²SCAN+rVV10": 0.489, "rev-vdW-DF2": 0.288, "PBEsol": 0.288, "HSE06": 0.509}, {"member": "Y", "note": "Its own record lists a doubt.", "r²SCAN+rVV10": 1.122, "rev-vdW-DF2": 0.773, "PBEsol": 0.84, "HSE06": 1.115}, {"member": "Zr", "note": "Its own record lists a doubt.", "r²SCAN+rVV10": 1.276, "rev-vdW-DF2": 1.101, "PBEsol": 1.15, "HSE06": 1.278}, {"member": "Rh", "note": "Its own record lists a doubt.", "r²SCAN+rVV10": 0.851, "rev-vdW-DF2": 0.863, "PBEsol": 1.01, "HSE06": 0.776}, {"member": "Pd", "note": "Its own record lists a doubt.", "r²SCAN+rVV10": 0.464, "rev-vdW-DF2": 0.458, "PBEsol": 0.535, "HSE06": 0.445}, {"member": "Ag", "note": "Its own record lists a doubt.", "r²SCAN+rVV10": 0.225, "rev-vdW-DF2": 0.159, "PBEsol": 0.089, "HSE06": 0.299}, {"member": "In", "note": "Its own record lists a doubt.", "r²SCAN+rVV10": 0.148, "rev-vdW-DF2": 0.125, "PBEsol": 0.178, "HSE06": 0.152}, {"member": "Sn", "r²SCAN+rVV10": 0.426, "rev-vdW-DF2": 0.363, "PBEsol": 0.485, "HSE06": 0.346}, {"member": "Sb", "r²SCAN+rVV10": 0.416, "rev-vdW-DF2": 0.334, "PBEsol": 0.297, "HSE06": 0.392}, {"member": "Hf", "note": "Its own record lists a doubt.", "r²SCAN+rVV10": 1.284, "rev-vdW-DF2": 1.119, "PBEsol": 1.065, "HSE06": 1.301}, {"member": "Pt", "note": "Its own record lists a doubt.", "r²SCAN+rVV10": 0.541, "rev-vdW-DF2": 0.523, "PBEsol": 0.602, "HSE06": 0.516}, {"member": "Au", "r²SCAN+rVV10": 0.143, "rev-vdW-DF2": 0.076, "PBEsol": 0.041, "HSE06": 0.19}, {"member": "Pb", "note": "Its own record lists a doubt.", "r²SCAN+rVV10": 0.358, "rev-vdW-DF2": 0.32, "PBEsol": 0.417, "HSE06": 0.278}, {"member": "Bi", "r²SCAN+rVV10": 0.392, "rev-vdW-DF2": 0.325, "PBEsol": 0.289, "HSE06": 0.358}], "agreement": {"margin": 0.02, "all methods": {"on_each_member's_sign": {"agree": 32, "disagree": 0}, "on_each_pair's_order": {"agree": 396, "disagree": 76, "too_close_to_tell": 24}}, "PBEsol against rev-vdW-DF2": {"on_each_member's_sign": {"agree": 32, "disagree": 0}, "on_each_pair's_order": {"agree": 448, "disagree": 18, "too_close_to_tell": 30}, "mean_difference": 0.0335, "mean_absolute_difference_as_percent_of_the_mean_size": 12.5, "mean_absolute_difference_in_changes_between_members_as_percent_of_their_mean_size": 21.9}, "r²SCAN+rVV10 against rev-vdW-DF2": {"on_each_member's_sign": {"agree": 31, "disagree": 0}, "on_each_pair's_order": {"agree": 407, "disagree": 25, "too_close_to_tell": 33}, "mean_difference": 0.0775, "mean_absolute_difference_as_percent_of_the_mean_size": 17.2, "mean_absolute_difference_in_changes_between_members_as_percent_of_their_mean_size": 27.4}, "HSE06 against rev-vdW-DF2": {"on_each_member's_sign": {"agree": 31, "disagree": 0}, "on_each_pair's_order": {"agree": 390, "disagree": 46, "too_close_to_tell": 29}, "mean_difference": 0.0745, "mean_absolute_difference_as_percent_of_the_mean_size": 23.5, "mean_absolute_difference_in_changes_between_members_as_percent_of_their_mean_size": 46.0}}}, {"quantity": "barrier for hopping, in any other direction, in eV", "methods_and_checks": ["Plane-wave PAW in the DFT code. Sites and paths were searched on a learned potential that was corrected to each member's first method, and were converged in every semilocal one, while any hybrid's values are single points. A barrier for hopping is the highest saddle on the lowest route that was found from the adatom's lowest site to a copy of it, less that site's energy. On flat faces, mostly of metals, r²SCAN+rVV10's barriers have a median error of 26% against 87 measurements, which misses our mark of 20%. Only 9 of them weren't on metals."], "members": [{"member": "H", "note": "Its own record lists a doubt.", "r²SCAN+rVV10": 1.047, "rev-vdW-DF2": 0.885, "PBEsol": 0.844, "HSE06": 1.105}, {"member": "O", "note": "Its own record lists a doubt.", "r²SCAN+rVV10": 2.018, "rev-vdW-DF2": 1.835, "PBEsol": 1.775, "HSE06": 2.345}, {"member": "F", "note": "Its own record lists a doubt.", "r²SCAN+rVV10": 1.618, "rev-vdW-DF2": 1.363, "PBEsol": 1.305, "HSE06": 1.574}, {"member": "Na", "note": "Its own record lists a doubt.", "r²SCAN+rVV10": 0.632, "rev-vdW-DF2": 0.599, "PBEsol": 0.461, "HSE06": 0.634}, {"member": "Mg", "note": "Its own record lists a doubt.", "r²SCAN+rVV10": 1.233, "rev-vdW-DF2": 1.034, "PBEsol": 1.119, "HSE06": 1.315}, {"member": "Al", "r²SCAN+rVV10": 0.721, "rev-vdW-DF2": 0.598, "PBEsol": 0.756, "HSE06": 0.697}, {"member": "Si", "note": "Its own record lists a doubt, and the adatom is only metastable on the surface.", "r²SCAN+rVV10": 1.046, "rev-vdW-DF2": 0.906, "PBEsol": 0.933, "HSE06": 1.012}, {"member": "P", "note": "Its own record lists a doubt, and the adatom is only metastable on the surface. A rearranged structure has an adsorption energy of -2.42 eV in r²SCAN+rVV10.", "r²SCAN+rVV10": 1.301, "rev-vdW-DF2": 1.23, "PBEsol": 1.15, "HSE06": 1.3}, {"member": "Cl", "note": "Its own record lists a doubt.", "r²SCAN+rVV10": 1.185, "rev-vdW-DF2": 1.154, "PBEsol": 1.062, "HSE06": 0.937}, {"member": "V", "note": "Its own record lists a doubt.", "r²SCAN+rVV10": 1.338, "rev-vdW-DF2": 0.996, "PBEsol": 1.198, "HSE06": 1.338}, {"member": "Cr", "note": "Its own record lists a doubt.", "r²SCAN+rVV10": 1.248, "rev-vdW-DF2": 1.426, "PBEsol": 1.635, "HSE06": 0.933}, {"member": "Mn", "r²SCAN+rVV10": 1.192, "rev-vdW-DF2": 1.188, "PBEsol": 1.187, "HSE06": 1.213}, {"member": "Fe", "note": "Its own record lists a doubt, and the adatom is only metastable on the surface.", "r²SCAN+rVV10": 0.934, "HSE06": 1.126}, {"member": "Cu", "note": "Its own record lists a doubt, and the adatom is only metastable on the surface.", "r²SCAN+rVV10": 0.44, "rev-vdW-DF2": 0.379, "HSE06": 0.524}, {"member": "Zn", "note": "Its own record lists a doubt.", "r²SCAN+rVV10": 0.866, "rev-vdW-DF2": 0.551, "PBEsol": 0.798, "HSE06": 0.605}, {"member": "Ga", "note": "Its own record lists a doubt.", "r²SCAN+rVV10": 0.59, "rev-vdW-DF2": 0.457, "PBEsol": 0.532, "HSE06": 0.573}, {"member": "Ge", "r²SCAN+rVV10": 0.998, "rev-vdW-DF2": 0.907, "PBEsol": 0.928, "HSE06": 0.987}, {"member": "As", "r²SCAN+rVV10": 1.157, "rev-vdW-DF2": 1.097, "PBEsol": 1.026, "HSE06": 1.155}, {"member": "Y", "note": "Its own record lists a doubt.", "r²SCAN+rVV10": 2.029, "rev-vdW-DF2": 1.823, "PBEsol": 2.012, "HSE06": 1.965}, {"member": "Rh", "note": "Its own record lists a doubt.", "r²SCAN+rVV10": 1.234, "rev-vdW-DF2": 1.066, "PBEsol": 1.086, "HSE06": 1.31}, {"member": "Pd", "note": "Its own record lists a doubt.", "r²SCAN+rVV10": 1.082, "rev-vdW-DF2": 1.021, "PBEsol": 1.0, "HSE06": 1.165}, {"member": "Ag", "note": "Its own record lists a doubt.", "r²SCAN+rVV10": 0.879, "rev-vdW-DF2": 0.781, "PBEsol": 0.824, "HSE06": 0.729}, {"member": "In", "note": "Its own record lists a doubt.", "r²SCAN+rVV10": 0.585, "rev-vdW-DF2": 0.481, "PBEsol": 0.548, "HSE06": 0.57}, {"member": "Sn", "r²SCAN+rVV10": 1.009, "rev-vdW-DF2": 0.936, "PBEsol": 0.958, "HSE06": 0.987}, {"member": "Sb", "r²SCAN+rVV10": 1.199, "rev-vdW-DF2": 1.21, "PBEsol": 1.118, "HSE06": 1.163}, {"member": "Hf", "note": "Its own record lists a doubt.", "r²SCAN+rVV10": 1.401, "rev-vdW-DF2": 1.217, "PBEsol": 1.246, "HSE06": 1.387}, {"member": "Pt", "note": "Its own record lists a doubt.", "r²SCAN+rVV10": 0.885, "rev-vdW-DF2": 0.775, "PBEsol": 0.995, "HSE06": 1.017}, {"member": "Au", "r²SCAN+rVV10": 1.008, "rev-vdW-DF2": 0.924, "PBEsol": 0.874, "HSE06": 0.867}, {"member": "Pb", "note": "Its own record lists a doubt.", "r²SCAN+rVV10": 0.982, "rev-vdW-DF2": 0.923, "PBEsol": 0.999, "HSE06": 0.964}, {"member": "Bi", "r²SCAN+rVV10": 1.221, "rev-vdW-DF2": 1.219, "PBEsol": 1.134, "HSE06": 1.17}], "agreement": {"margin": 0.02, "all methods": {"on_each_member's_sign": {"agree": 30, "disagree": 0}, "on_each_pair's_order": {"agree": 328, "disagree": 77, "too_close_to_tell": 30}}, "HSE06 against r²SCAN+rVV10": {"on_each_member's_sign": {"agree": 30, "disagree": 0}, "on_each_pair's_order": {"agree": 372, "disagree": 35, "too_close_to_tell": 28}, "mean_difference": -0.0137, "mean_absolute_difference_as_percent_of_the_mean_size": 7.6, "mean_absolute_difference_in_changes_between_members_as_percent_of_their_mean_size": 34.1}, "rev-vdW-DF2 against r²SCAN+rVV10": {"on_each_member's_sign": {"agree": 29, "disagree": 0}, "on_each_pair's_order": {"agree": 347, "disagree": 28, "too_close_to_tell": 31}, "mean_difference": -0.109, "mean_absolute_difference_as_percent_of_the_mean_size": 11.0, "mean_absolute_difference_in_changes_between_members_as_percent_of_their_mean_size": 28.3}, "PBEsol against r²SCAN+rVV10": {"on_each_member's_sign": {"agree": 28, "disagree": 0}, "on_each_pair's_order": {"agree": 327, "disagree": 24, "too_close_to_tell": 27}, "mean_difference": -0.0786, "mean_absolute_difference_as_percent_of_the_mean_size": 10.4, "mean_absolute_difference_in_changes_between_members_as_percent_of_their_mean_size": 33.0}}}, {"quantity": "adsorption energy, in eV", "methods_and_checks": ["Plane-wave PAW in the DFT code. Sites and paths were searched on a learned potential that was corrected to each member's first method, and were converged in every semilocal one, while any hybrid's values are single points. An adsorption energy is from the clean slab and the free atom, and is negative where the atom binds. Against 26 measured adsorption energies of metal atoms, nearly all on metals, r²SCAN+rVV10's median error is 26% (0.53 eV; always guessing the measured median gives 15%), and it binds too strongly in 21. That misses our mark of 10%."], "members": [{"member": "H", "note": "Its own record lists a doubt.", "r²SCAN+rVV10": -1.658, "rev-vdW-DF2": -1.736, "PBEsol": -1.658, "HSE06+D3(BJ)": -1.56}, {"member": "B", "note": "Its own record lists a doubt, and the adatom is only metastable on the surface. A rearranged structure has an adsorption energy of -4.01 eV in r²SCAN+rVV10.", "r²SCAN+rVV10": -3.426, "PBEsol": -3.896, "HSE06+D3(BJ)": -3.38}, {"member": "C", "note": "Its own record lists a doubt, and the adatom is only metastable on the surface. A rearranged structure has an adsorption energy of -4.59 eV in r²SCAN+rVV10.", "r²SCAN+rVV10": -3.872, "rev-vdW-DF2": -4.174, "PBEsol": -4.726, "HSE06+D3(BJ)": -3.912}, {"member": "N", "note": "Its own record lists a doubt, and the adatom is only metastable on the surface. A rearranged structure has an adsorption energy of -3.24 eV in r²SCAN+rVV10.", "r²SCAN+rVV10": -2.642, "rev-vdW-DF2": -3.014, "PBEsol": -3.308, "HSE06+D3(BJ)": -2.576}, {"member": "O", "note": "Its own record lists a doubt.", "r²SCAN+rVV10": -4.381, "rev-vdW-DF2": -4.633, "PBEsol": -4.94, "HSE06+D3(BJ)": -4.147}, {"member": "F", "note": "Its own record lists a doubt.", "r²SCAN+rVV10": -3.778, "rev-vdW-DF2": -3.923, "PBEsol": -3.98, "HSE06+D3(BJ)": -3.533}, {"member": "Na", "note": "Its own record lists a doubt.", "r²SCAN+rVV10": -1.663, "rev-vdW-DF2": -1.41, "PBEsol": -1.485, "HSE06+D3(BJ)": -1.656}, {"member": "Mg", "note": "Its own record lists a doubt.", "r²SCAN+rVV10": -1.631, "rev-vdW-DF2": -1.292, "PBEsol": -1.524, "HSE06+D3(BJ)": -1.605}, {"member": "Al", "r²SCAN+rVV10": -2.302, "rev-vdW-DF2": -2.161, "PBEsol": -2.522, "HSE06+D3(BJ)": -2.298}, {"member": "Si", "note": "Its own record lists a doubt, and the adatom is only metastable on the surface.", "r²SCAN+rVV10": -2.84, "rev-vdW-DF2": -2.883, "PBEsol": -3.194, "HSE06+D3(BJ)": -2.928}, {"member": "P", "note": "Its own record lists a doubt, and the adatom is only metastable on the surface. A rearranged structure has an adsorption energy of -2.42 eV in r²SCAN+rVV10.", "r²SCAN+rVV10": -2.272, "rev-vdW-DF2": -2.395, "PBEsol": -2.611, "HSE06+D3(BJ)": -2.356}, {"member": "S", "r²SCAN+rVV10": -3.207, "rev-vdW-DF2": -3.265, "PBEsol": -3.522, "HSE06+D3(BJ)": -3.246}, {"member": "Cl", "note": "Its own record lists a doubt.", "r²SCAN+rVV10": -2.604, "rev-vdW-DF2": -2.673, "PBEsol": -2.728, "HSE06+D3(BJ)": -2.371}, {"member": "Ti", "note": "Its own record lists a doubt, and the adatom is only metastable on the surface.", "r²SCAN+rVV10": -3.694, "rev-vdW-DF2": -4.335, "PBEsol": -4.666, "HSE06+D3(BJ)": -3.627}, {"member": "V", "note": "Its own record lists a doubt.", "r²SCAN+rVV10": -3.481, "rev-vdW-DF2": -3.643, "PBEsol": -4.029, "HSE06+D3(BJ)": -3.314}, {"member": "Cr", "note": "Its own record lists a doubt.", "r²SCAN+rVV10": -2.257, "rev-vdW-DF2": -2.394, "PBEsol": -2.72, "HSE06+D3(BJ)": -2.146}, {"member": "Mn", "r²SCAN+rVV10": -2.333, "rev-vdW-DF2": -2.147, "PBEsol": -2.595, "HSE06+D3(BJ)": -2.088}, {"member": "Fe", "note": "Its own record lists a doubt, and the adatom is only metastable on the surface.", "r²SCAN+rVV10": -2.796, "rev-vdW-DF2": -2.898, "PBEsol": -3.51, "HSE06+D3(BJ)": -1.957}, {"member": "Co", "note": "Its own record lists a doubt, and the adatom is only metastable on the surface.", "r²SCAN+rVV10": -3.094, "rev-vdW-DF2": -3.353, "PBEsol": -4.062, "HSE06+D3(BJ)": -2.324}, {"member": "Ni", "note": "Its own record lists a doubt, and the adatom is only metastable on the surface. A rearranged structure has an adsorption energy of -3.72 eV in r²SCAN+rVV10.", "r²SCAN+rVV10": -2.601, "rev-vdW-DF2": -2.936, "HSE06+D3(BJ)": -1.856}, {"member": "Cu", "note": "Its own record lists a doubt, and the adatom is only metastable on the surface.", "r²SCAN+rVV10": -2.474, "rev-vdW-DF2": -2.102, "PBEsol": -2.516, "HSE06+D3(BJ)": -2.108}, {"member": "Zn", "note": "Its own record lists a doubt.", "r²SCAN+rVV10": -1.02, "rev-vdW-DF2": -0.672, "PBEsol": -0.974, "HSE06+D3(BJ)": -0.983}, {"member": "Ga", "note": "Its own record lists a doubt.", "r²SCAN+rVV10": -2.049, "rev-vdW-DF2": -1.931, "PBEsol": -2.188, "HSE06+D3(BJ)": -2.089}, {"member": "Ge", "r²SCAN+rVV10": -2.674, "rev-vdW-DF2": -2.743, "PBEsol": -3.0, "HSE06+D3(BJ)": -2.703}, {"member": "As", "r²SCAN+rVV10": -1.979, "rev-vdW-DF2": -2.102, "PBEsol": -2.287, "HSE06+D3(BJ)": -2.028}, {"member": "Y", "note": "Its own record lists a doubt.", "r²SCAN+rVV10": -4.565, "rev-vdW-DF2": -4.325, "PBEsol": -4.7, "HSE06+D3(BJ)": -4.599}, {"member": "Zr", "note": "Its own record lists a doubt.", "r²SCAN+rVV10": -5.046, "rev-vdW-DF2": -5.483, "PBEsol": -5.85, "HSE06+D3(BJ)": -5.307}, {"member": "Nb", "note": "Its own record lists a doubt, and the adatom is only metastable on the surface.", "r²SCAN+rVV10": -4.27, "rev-vdW-DF2": -4.683, "PBEsol": -5.174, "HSE06+D3(BJ)": -4.434}, {"member": "Mo", "note": "Its own record lists a doubt, and the adatom is only metastable on the surface. A rearranged structure has an adsorption energy of -3.10 eV in r²SCAN+rVV10.", "r²SCAN+rVV10": -2.887, "rev-vdW-DF2": -3.418, "PBEsol": -3.805, "HSE06+D3(BJ)": -2.922}, {"member": "Ru", "note": "Its own record lists a doubt, and the adatom is only metastable on the surface.", "r²SCAN+rVV10": -4.235, "rev-vdW-DF2": -4.699, "PBEsol": -5.551, "HSE06+D3(BJ)": -3.91}, {"member": "Rh", "note": "Its own record lists a doubt.", "r²SCAN+rVV10": -4.508, "rev-vdW-DF2": -4.826, "PBEsol": -5.542, "HSE06+D3(BJ)": -4.177}, {"member": "Pd", "note": "Its own record lists a doubt.", "r²SCAN+rVV10": -3.93, "rev-vdW-DF2": -3.582, "PBEsol": -4.16, "HSE06+D3(BJ)": -3.502}, {"member": "Ag", "note": "Its own record lists a doubt.", "r²SCAN+rVV10": -1.871, "rev-vdW-DF2": -1.616, "PBEsol": -1.883, "HSE06+D3(BJ)": -1.744}, {"member": "In", "note": "Its own record lists a doubt.", "r²SCAN+rVV10": -2.072, "rev-vdW-DF2": -1.912, "PBEsol": -2.077, "HSE06+D3(BJ)": -2.124}, {"member": "Sn", "r²SCAN+rVV10": -2.658, "rev-vdW-DF2": -2.68, "PBEsol": -2.89, "HSE06+D3(BJ)": -2.731}, {"member": "Sb", "r²SCAN+rVV10": -1.905, "rev-vdW-DF2": -2.1, "PBEsol": -2.224, "HSE06+D3(BJ)": -2.078}, {"member": "Hf", "note": "Its own record lists a doubt.", "r²SCAN+rVV10": -5.371, "rev-vdW-DF2": -5.306, "PBEsol": -5.774, "HSE06+D3(BJ)": -5.297}, {"member": "Re", "note": "Its own record lists a doubt, and the adatom is only metastable on the surface. A rearranged structure has an adsorption energy of -4.52 eV in r²SCAN+rVV10.", "r²SCAN+rVV10": -3.805, "rev-vdW-DF2": -3.995, "HSE06+D3(BJ)": -3.442}, {"member": "Os", "note": "Its own record lists a doubt, and the adatom is only metastable on the surface. A rearranged structure has an adsorption energy of -5.53 eV in r²SCAN+rVV10.", "r²SCAN+rVV10": -3.496, "rev-vdW-DF2": -4.044, "PBEsol": -4.501, "HSE06+D3(BJ)": -3.159}, {"member": "Pt", "note": "Its own record lists a doubt.", "r²SCAN+rVV10": -5.068, "rev-vdW-DF2": -5.002, "PBEsol": -5.629, "HSE06+D3(BJ)": -4.84}, {"member": "Au", "r²SCAN+rVV10": -2.468, "rev-vdW-DF2": -2.245, "PBEsol": -2.506, "HSE06+D3(BJ)": -2.262}, {"member": "Pb", "note": "Its own record lists a doubt.", "r²SCAN+rVV10": -2.533, "rev-vdW-DF2": -2.602, "PBEsol": -2.767, "HSE06+D3(BJ)": -2.675}, {"member": "Bi", "r²SCAN+rVV10": -1.774, "rev-vdW-DF2": -2.047, "PBEsol": -2.13, "HSE06+D3(BJ)": -2.027}], "agreement": {"margin": 0.02, "all methods": {"on_each_member's_sign": {"agree": 43, "disagree": 0}, "on_each_pair's_order": {"agree": 778, "disagree": 109, "too_close_to_tell": 16}}, "HSE06+D3(BJ) against r²SCAN+rVV10": {"on_each_member's_sign": {"agree": 43, "disagree": 0}, "on_each_pair's_order": {"agree": 822, "disagree": 63, "too_close_to_tell": 18}, "mean_difference": 0.12, "mean_absolute_difference_as_percent_of_the_mean_size": 6.4, "mean_absolute_difference_in_changes_between_members_as_percent_of_their_mean_size": 22.3}, "rev-vdW-DF2 against r²SCAN+rVV10": {"on_each_member's_sign": {"agree": 42, "disagree": 0}, "on_each_pair's_order": {"agree": 798, "disagree": 47, "too_close_to_tell": 16}, "mean_difference": -0.0861, "mean_absolute_difference_as_percent_of_the_mean_size": 7.8, "mean_absolute_difference_in_changes_between_members_as_percent_of_their_mean_size": 25.2}, "PBEsol against r²SCAN+rVV10": {"on_each_member's_sign": {"agree": 41, "disagree": 0}, "on_each_pair's_order": {"agree": 766, "disagree": 42, "too_close_to_tell": 12}, "mean_difference": -0.415, "mean_absolute_difference_as_percent_of_the_mean_size": 14.4, "mean_absolute_difference_in_changes_between_members_as_percent_of_their_mean_size": 33.5}}}]}